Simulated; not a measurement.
{"formula": "Zn2GeSiN4", "space_group": "P2_1", "property": "point defect", "of": {"defect": "O on N's site", "site": ["N", "2a", 0.0573, 0.3423, 0.9035]}, "method": {"name": "r²SCAN supercell at one k-point, searched from several starting structures in PBEsol, corrected for its size, and set against HSE06's band edges", "program": "VASP 6.6.1, with our DFT code for the band edges and the permittivity, and pydefect 0.10.1 for the correction"}, "notes": ["The remaining notes are on the crystal's structure and ground state.", "The gap in r²SCAN is typically 20 to 30% too narrow, by our tests."], "caution": "Some of these results are doubtful; see the notes after them.", "values": {"host_band_gap_eV": 4.16, "stable_charges": [1, 0], "transition_levels": [{"charges": "+1/0", "above_valence_band_eV": 4.12, "below_conduction_band_eV": 0.04, "kind": "shallow donor"}], "formation_energy_with_fermi_level_at_valence_band_top_eV": {"+1": -1.83, "0": 2.28, "-1": 7.07}, "formation_energy_with_fermi_level_in_mid_gap_eV": 0.25, "growth_for_these_energies": {"chemical_potentials_from_elements_at_0_K_eV": {"O": -3.33, "N": -0.67}, "in_equilibrium_with": ["the phases into which the crystal would decompose, in its place", "elemental Ge", "elemental Zn", "solid ZnGeN₂ from the Materials Project", "solid ZnSiN₂ from the Materials Project", "solid Zn₂SiO₄ from the Materials Project"]}}, "structure": {"cell": {"a": 5.343, "b": 5.098, "c": 6.342, "beta": 90.25}, "sites": [["Zn", "2a", 0.0787, 0, 0.3721], ["Zn", "2a", 0.4106, 0.5009, 0.8788], ["Ge", "2a", 0.4245, 0.503, 0.3704], ["Si", "2a", 0.0742, -0.0011, 0.8786], ["N", "2a", 0.0573, 0.3423, 0.9035], ["N", "2a", 0.091, 0.4007, 0.3482], ["N", "2a", 0.3864, 0.8991, 0.8603], ["N", "2a", 0.4361, 0.8653, 0.3879]], "relaxed_in": "r²SCAN", "starting_structure": "a calculated one from the Materials Project"}, "ground_state": {"method": "r²SCAN", "program": "our DFT code", "energy_above_hull_meV_per_atom": 6, "magnetic_order": "none"}, "notes_on_the_results": {"notes": ["Charges from +1 to −1 were calculated, in a supercell of 64 atoms whose images lie 9.7 Å apart. There, at one mean-value k-point, away from Γ, VASP relaxed 13 defect structures with PBEsol, and then, with r²SCAN, the best at each charge that the defect held. A relaxation stops, often at its first step in the second functional, once it is predicted to gain under 4 meV more in the first or 8 meV in the second, and that gain is counted. One that runs out of steps may have up to 50 meV left. The size correction (after Kumagai and Oba) uses a static permittivity of 9.3 to 10.1 by axis. Of three sites it is on the one that is lowest at a charge of +1, by 0.03 and 0.10 eV in PBEsol. Its other charges were started only there, and on another site its levels may differ. Of the four sites that N has, only three were calculated.", "Aligned by the mean electrostatic potential, HSE06's valence-band top lies 0.68 eV below r²SCAN's, and its conduction-band bottom 0.26 eV above r²SCAN's, whose gap is 3.22 eV with the supercell's settings. Unless it is said below, a deep level stays put while those edges move, so its depth changes by that edge's shift.", "The level (+1/0) is shallow: no deeper state of its electron was found by a search that began in PBEsol, and a hydrogen-like model with a calculated band mass of 0.28 free-electron masses binds it by roughly 0.04 eV. No negative state was found to be stable in the gap (though the crossing (+1/−1) lies only 0.29 eV inside the conduction band).", "At a charge of +1, it has 2 Si at 1.76 Å, where N had 2 Si at 1.75 Å and 2 Zn at 2.06 Å (of which 2 Zn are now 2.29 Å away).", "At a charge of −1 it or the atoms near it can rearrange, but the best such structure that was found misses being stable by 0.62 eV where it comes nearest: it has 2 Si at 1.65 to 1.80 Å and 1 Zn at 2.10 Å, where N had 2 Si at 1.75 Å and 2 Zn at 2.06 Å (of which 1 Zn is now 2.65 Å away), and lies 0.7 Å off the site.", "By these energies the crystal can't form from N₂ at 1000 K and 1 bar (−1.03 eV for N), so, of the growths that its competing phases allow, the one that needs the least of that gas is taken, whether or not it is the best. These energies put the crystal 6 meV per atom above its competing phases of other formulas, which is within the functional's error, so it is taken as level with them, which narrows the chemical potentials' range or fixes them.", "With the Fermi level less than 1.83 eV above the valence-band top its energy is below zero, so it would form until it had pushed the Fermi level back.", "Only the nearest neighbours are listed, so longer bonds may be left out. HSE06 often makes so wide a gap too narrow, by a few tenths of an eV or, in the widest, by over 2 eV, so levels may lie further from one edge or both than is given, and one just inside the true gap may be missed. The edges' error also passes into the formation energies of charged states, and of those with a shallow or localised carrier."], "on_the_method": {"known_error": "Twenty donors' levels were 0.15 eV from measured ones on average, but the seven deeper than 0.1 eV were 0.4 off and the worst 1.4; formation energies were 0.5 eV off for Schottky and Frenkel pairs, nearly all in halides, and a like calculation of neutral oxygen vacancies was 0.8 eV off."}}, "run_times": {"this_property": ["Our DFT code, r²SCAN single point (16 atoms, 54 k-points): 17 s on 4 vCPUs (Intel Xeon Platinum 8259CL).", "Our DFT code, HSE06 single point with band energies (16 atoms, 36 k-points, bands at 3 k-points): 67 s on 16 vCPUs (Intel Xeon).", "Our DFT code, r²SCAN single point with band energies (16 atoms, 108 k-points, bands at 4 k-points): 25 s on 4 vCPUs (Intel Xeon 6975P-C).", "Our DFT code, r²SCAN DFPT Γ-point phonons, permittivity and Born charges with their ground state (16 atoms, 54 k-points, further k-points of its own for the field's response): 1.7 min on 4 vCPUs (Intel Xeon 6975P-C).", "pydefect, finite-size charge corrections, 15 runs: 1 to 3 s each on 4 vCPUs, summing to 33 s.", "Its runs, timed or not, include those on the perfect crystal, and any on an element, but not those behind its hull of competing phases."]}}